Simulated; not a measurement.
{"material": "amorphous In₅₁Zn₄₉ oxide", "family": "amorphous oxide semiconductors", "design": {"base": "Zn", "second": "In", "second_percent": 51, "third": null, "third_percent": 0, "fourth": null, "fourth_percent": 0}, "nominal_atomic_percent": {"In": 22.62, "O": 55.65, "Zn": 21.73}, "method": "One cell of this glass, which learned potentials quenched from the melt and DFT then relaxed. One cell's values scatter about the glass's. Springs kept the hot anions from pairing. So fast a quench leaves more disorder than a real glass has, and the composition may really crystallise or unmix. VASP then calculated the cells in r²SCAN+rVV10 at one k-point, without spin. A cell counts as relaxed if no force is over 0.15 eV/Å. A learned potential proposes how the ions follow a strain or a field, and directions in which it slides are pinned. That can leave one cell's modulus a fifth too high. The moduli are Voigt's averages, an upper bound. Neighbours are counted within 1.32 times the cation's usual distance to its three nearest anions, and their means are over the cations. The mean bond length averages each kind of bond's median. The formation energy is from the elements' crystals and molecules, whose runs had their own cutoff and k-meshes, with no correction. The electrons' responses are plain r²SCAN's. ε∞ is from our DFT code, by perturbation theory on a 3×3×3 mesh, with the cells as VASP had relaxed them. The ions' part of κ is VASP's, with Born charges from a finite field at one k-point. The spectrum is VASP's, of independent electrons on a 3×3×3 mesh, with the empty bands raised by HSE06's shift. Tauc's line is fitted where α is 30,000 to 200,000 per cm, and no gap is given where it ends well below the cells' lowest transitions. The index is at 633 nm, from our DFT code's ε∞, with that spectrum's dispersion.", "check_against_measurements": {"summary": "Against measurements on dense films and bulk glasses of oxides and oxynitrides, this method's mean error, and its root-mean-square error in a change, were: density 1% low and 5% (45 cases); Young's modulus 18% low and 21% (29 cases); index 1% high and 3% (34 cases); dielectric constant κ 3% low and 37% (76 cases); Tauc gap 13% low and 23% (31 cases, and 1 with no value). Over amorphous materials of all sorts, they were 1% high and 2% for 50 bond lengths, and 1% high and 13% for 53 coordination numbers. No formation energy or thermal conductivity was compared. Those cases had ε∞ from VASP's finite field at one k-point, so the index and κ with our DFT code's ε∞ haven't been compared with measurements.", "properties": {"density": {"bar": "met", "least_change_taken_as_resolved": "12%"}, "Young's modulus": {"bar": "missed, with an error in a change of 21% (23% among films), against a bar of 11% and 64% for predicting no change", "least_change_taken_as_resolved": "26%"}, "refractive index": {"bar": "missed, with an error in a change of 4.1% among films, against a bar of 3.5% and 19% for predicting no change", "least_change_taken_as_resolved": "7%"}, "dielectric constant κ": {"bar": "missed, with an error in a change of 37% (45% among films), against a bar of 15% and 90% for predicting no change", "least_change_taken_as_resolved": "57%"}, "mean bond length": {"bar": "missed, with an error in a change of 2.7% among films, against a bar of 2% and 22% for predicting no change", "least_change_taken_as_resolved": "4%"}, "mean coordination number": {"bar": "missed, with an error in a change of 13% (15% among films), against a bar of 10% and 69% for predicting no change", "least_change_taken_as_resolved": "17%"}}}, "atoms_in_the_cell": {"In": 22, "O": 55, "Zn": 22}, "density_g_per_cm3": 6.304, "youngs_modulus_gpa": 107.952, "mean_coordination": 4.705, "mean_bond_length_angstrom": 2.082, "formation_energy_ev_per_atom": -1.671, "static_dielectric_constant": 14.219, "refractive_index": 2.243, "bulk_modulus_gpa": 110.287, "shear_modulus_gpa": 40.375, "electronic_dielectric_constant": 4.544, "hse06_gap_between_levels_at_gamma_ev": 1.933, "failures": [], "structure_from_the_learned_potential": {"cubic_cell_side_angstrom": 10.86, "positions_angstrom": {"In": [[0.065, 8.678, 9.763], [0.616, 1.046, 2.039], [7.729, 10.094, 7.738], [10.064, 2.306, 4.521], [7.884, 8.247, 10.52], [5.489, 8.959, 2.385], [8.627, 10.609, 1.849], [3.168, 6.765, 3.588], [7.819, 5.208, 10.109], [7.819, 4.594, 4.889], [10.831, 4.85, 9.626], [4.298, 0.851, 8.365], [5.341, 6.044, 8.156], [4.66, 9.44, 6.041], [4.723, 3.809, 5.899], [3.075, 6.624, 0.324], [6.715, 1.429, 5.359], [3.649, 0.807, 3.534], [10.278, 4.409, 1.943], [8.516, 6.919, 7.368], [2.389, 6.654, 7.065], [1.827, 1.659, 6.433]], "O": [[1.947, 1.181, 0.436], [10.85, 0.813, 6.049], [9.87, 1.015, 0.72], [4.589, 7.087, 1.806], [8.161, 1.181, 8.66], [4.662, 8.188, 4.229], [10.419, 6.697, 10.528], [3.305, 2.314, 5.134], [4.357, 7.501, 6.794], [8.792, 3.598, 3.233], [4.225, 10.508, 1.772], [0.732, 3.419, 5.628], [9.489, 8.989, 0.767], [3.433, 2.578, 2.395], [8.756, 3.713, 0.349], [5.557, 2.113, 7.05], [7.535, 9.019, 2.936], [1.933, 6.175, 2.002], [0.478, 10.55, 8.945], [8.963, 8.692, 8.65], [7.013, 1.069, 1.835], [6.195, 9.39, 0.164], [0.706, 3.917, 0.419], [7.054, 6.931, 8.994], [3.448, 10.158, 9.532], [5.996, 4.044, 1.429], [2.547, 2.103, 8.365], [1.211, 5.091, 7.996], [6.336, 5.338, 6.31], [5.298, 0.021, 4.6], [8.537, 2.777, 5.935], [4.177, 7.122, 9.558], [1.724, 0.021, 3.549], [6.207, 4.254, 9.199], [10.122, 6.371, 2.748], [3.329, 4.442, 10.53], [6.147, 3.179, 4.379], [3.068, 10.685, 6.736], [10.567, 2.684, 8.789], [7.292, 8.2, 6.212], [9.138, 5.143, 8.383], [3.752, 4.89, 7.375], [10.069, 8.664, 4.664], [9.451, 5.811, 5.755], [5.665, 10.011, 7.929], [1.705, 8.489, 0.435], [1.72, 6.759, 5.09], [3.791, 4.838, 4.162], [0.64, 2.974, 2.993], [8.084, 0.001, 5.864], [5.355, 1.723, 10.012], [7.024, 6.198, 3.691], [1.261, 8.018, 8.081], [7.61, 6.557, 0.882], [9.851, 0.501, 3.412]], "Zn": [[8.251, 9.218, 4.81], [1.014, 1.389, 9.592], [5.988, 6.999, 5.23], [6.108, 5.9, 1.964], [10.568, 4.548, 6.798], [2.703, 10.186, 0.469], [2.703, 3.991, 8.719], [0.361, 7.331, 1.408], [10.723, 6.883, 4.627], [2.156, 3.633, 4.082], [9.277, 2.057, 10.153], [5.658, 0.487, 0.586], [2.406, 3.134, 0.873], [5.045, 3.556, 10.658], [0.211, 10.235, 4.649], [4.875, 3.673, 2.954], [7.585, 2.886, 1.821], [6.729, 2.481, 8.589], [4.919, 8.892, 9.52], [8.413, 7.246, 2.644], [9.595, 1.658, 7.346], [2.039, 9.746, 8.097]]}}, "structure_relaxed_by_dft": {"cubic_cell_side_angstrom": 10.847, "positions_angstrom": {"In": [[0.069, 8.651, 9.734], [0.618, 1.057, 2.033], [7.719, 10.071, 7.734], [10.058, 2.314, 4.523], [7.889, 8.234, 10.517], [5.479, 8.948, 2.379], [8.625, 10.585, 1.846], [3.163, 6.756, 3.574], [7.803, 5.203, 10.114], [7.81, 4.596, 4.884], [10.798, 4.812, 9.622], [4.294, 0.846, 8.351], [5.329, 6.027, 8.154], [4.663, 9.431, 6.03], [4.72, 3.802, 5.889], [3.044, 6.612, 0.322], [6.726, 1.432, 5.355], [3.652, 0.804, 3.533], [10.286, 4.421, 1.95], [8.475, 6.895, 7.359], [2.394, 6.636, 7.06], [1.828, 1.67, 6.421]], "O": [[1.951, 1.178, 0.433], [10.841, 0.817, 6.036], [9.874, 0.986, 0.705], [4.566, 7.085, 1.792], [8.144, 1.169, 8.657], [4.637, 8.195, 4.216], [10.401, 6.671, 10.509], [3.306, 2.315, 5.121], [4.365, 7.485, 6.777], [8.792, 3.611, 3.233], [4.22, 10.496, 1.772], [0.741, 3.427, 5.628], [9.507, 8.958, 0.783], [3.442, 2.57, 2.389], [8.759, 3.707, 0.346], [5.551, 2.109, 7.04], [7.519, 9.018, 2.932], [1.911, 6.152, 2.005], [0.463, 10.531, 8.92], [8.959, 8.668, 8.64], [7.018, 1.066, 1.813], [6.196, 9.374, 0.162], [0.708, 3.897, 0.427], [7.031, 6.93, 8.998], [3.443, 10.141, 9.51], [6.002, 4.049, 1.416], [2.546, 2.091, 8.355], [1.203, 5.098, 8.007], [6.345, 5.332, 6.32], [5.312, 0.028, 4.594], [8.528, 2.786, 5.94], [4.147, 7.098, 9.536], [1.719, 0.034, 3.542], [6.2, 4.253, 9.192], [10.104, 6.364, 2.759], [3.325, 4.446, 10.515], [6.15, 3.176, 4.372], [3.069, 10.679, 6.707], [10.556, 2.674, 8.78], [7.272, 8.2, 6.21], [9.11, 5.132, 8.38], [3.744, 4.873, 7.362], [10.048, 8.652, 4.635], [9.431, 5.814, 5.751], [5.655, 9.997, 7.914], [1.696, 8.474, 0.43], [1.728, 6.749, 5.084], [3.803, 4.841, 4.155], [0.648, 2.974, 2.997], [8.091, 0.007, 5.87], [5.345, 1.72, 9.991], [6.997, 6.194, 3.696], [1.262, 8.005, 8.059], [7.607, 6.553, 0.896], [9.825, 0.516, 3.408]], "Zn": [[8.232, 9.214, 4.804], [1.009, 1.374, 9.585], [5.951, 6.988, 5.231], [6.09, 5.905, 1.961], [10.55, 4.55, 6.798], [2.704, 10.173, 0.46], [2.686, 3.977, 8.709], [0.328, 7.343, 1.41], [10.719, 6.874, 4.629], [2.164, 3.645, 4.067], [9.249, 2.041, 10.143], [5.651, 0.483, 0.573], [2.418, 3.131, 0.867], [5.035, 3.545, 10.643], [0.2, 10.228, 4.636], [4.884, 3.667, 2.942], [7.585, 2.886, 1.824], [6.725, 2.485, 8.577], [4.909, 8.864, 9.499], [8.398, 7.239, 2.665], [9.585, 1.648, 7.342], [2.03, 9.741, 8.057]]}}, "run_times": ["melt and quench on the learned potential PET-MAD-S 1.6, 3 runs (97 atoms): 8,099 to 8,819 s each on 4 vCPUs (AMD EPYC).", "r²SCAN response to a field in our DFT code, 4 runs (97 to 99 atoms): 25 to 34 s each on one H100."]}